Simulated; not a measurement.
{"material": "amorphous Ni₆₇Zr₃₃", "nominal_atomic_percent": {"Ni": 67.0, "Zr": 33.0}, "how_its_cells_were_made": "The learned potential PET-MAD-S 1.6 cooled 6 melts of about 100 atoms (starting temperature 1800 to 2000 K) at 14 to 16 K/ps, with its pressure corrected to DFT's, to 45% of their starting temperature, and then to 300 K in a few ps. VASP, in r²SCAN at one k-point, without spin, then relaxed each glass's atoms and volume at 0 K. So fast a quench leaves more disorder than a real glass has, and the composition may really crystallise or unmix.", "cell": "Number 3 of 6. One cell's values scatter about the glass's.", "atoms_in_the_cell": {"Ni": 67, "Zr": 33}, "structure": {"method": "A learned potential's quench, relaxed in r²SCAN by VASP.", "cubic_cell_side_angstrom": 11.259, "positions_angstrom": {"Ni": [[6.46, 3.17, 6.67], [1.07, 4.98, 1.9], [4.36, 1.31, 3.23], [1.26, 2.63, 0.81], [7.56, 6.52, 6.31], [6.16, 0.82, 9.09], [4.98, 11.17, 5.18], [10.55, 1.56, 11.09], [9.36, 8.51, 9.47], [7.34, 4.25, 4.8], [4.73, 5.5, 3.09], [0.28, 8.94, 8.71], [1.68, 1.56, 3.15], [0.99, 0.68, 5.72], [0.5, 0.19, 1.66], [1.37, 6.61, 8.75], [3.56, 6.23, 1.1], [9.38, 10.76, 8.54], [0.82, 2.72, 9.65], [9.35, 0.59, 1.7], [5.21, 10.23, 7.48], [7.1, 4.26, 10.91], [4.5, 9.98, 3.14], [7.71, 3.28, 8.81], [2.71, 2.32, 8.22], [5.8, 10.93, 11.2], [3.23, 2.36, 10.79], [8.95, 8.12, 4.89], [4.61, 9.1, 10.02], [8.37, 5.26, 1.39], [10.8, 4.58, 8.65], [4.69, 4.25, 0.35], [3.04, 8.74, 1.16], [6.3, 1.75, 4.7], [5.37, 1.92, 0.51], [1.33, 9.44, 6.39], [4.87, 1.42, 7.13], [3.73, 5.92, 8.28], [1.47, 0.67, 10.69], [6.11, 6.02, 1.24], [8.39, 8.51, 7.31], [4.16, 3.9, 6.92], [3.06, 7.36, 10.32], [8.13, 10.82, 4.62], [9.86, 2.01, 8.71], [0.4, 2.68, 7.18], [9.47, 5.7, 5.09], [6.15, 5.23, 7.85], [9.28, 4.24, 3.23], [10.56, 6.6, 9.89], [0.63, 5.82, 4.84], [5.11, 7.81, 3.67], [7.31, 8.97, 2.97], [3.83, 8.97, 5.5], [9.98, 1.39, 6.2], [3.04, 11.08, 6.77], [0.32, 8.32, 4.49], [10.76, 2.45, 2.24], [2.77, 4.75, 4.64], [2.07, 9.62, 10.37], [2.19, 7.14, 6.02], [5.81, 7.72, 7.82], [4.97, 3.66, 4.59], [0.74, 8.97, 2.06], [8.01, 10.0, 0.65], [10.78, 0.53, 3.9], [8.56, 2.79, 1.32]], "Zr": [[5.13, 3.21, 9.22], [8.54, 7.54, 0.5], [7.34, 6.46, 3.57], [0.94, 7.23, 0.34], [3.74, 0.22, 9.33], [9.13, 3.85, 6.77], [0.26, 3.35, 4.5], [3.31, 0.13, 1.19], [5.4, 6.38, 10.11], [10.34, 4.22, 0.0], [10.65, 10.15, 10.99], [6.64, 0.17, 2.39], [3.19, 3.49, 2.3], [6.4, 3.48, 2.34], [0.71, 0.26, 8.27], [3.07, 8.54, 8.01], [1.75, 4.71, 7.09], [8.69, 1.99, 4.03], [7.04, 9.52, 9.36], [8.29, 6.02, 8.94], [9.76, 9.63, 2.84], [3.09, 2.08, 5.41], [2.53, 7.12, 3.34], [5.53, 8.57, 1.17], [8.03, 1.29, 10.63], [10.7, 7.1, 6.95], [2.3, 4.72, 10.43], [10.19, 10.08, 6.06], [4.78, 6.15, 5.75], [6.48, 9.04, 5.54], [10.49, 6.51, 2.86], [2.07, 10.35, 3.98], [7.54, 0.82, 6.98]]}}, "density": {"method": "The volume that VASP's r²SCAN gave after the learned potential's quench.", "known_error": "Against 31 measured amorphous metals it was 3% high on average, and its root-mean-square error in a change was 9%.", "g_per_cm3": 8.08}, "resistivity": {"method": "Calculated by the Kubo–Greenwood formula, in r²SCAN without spin, by our plane-wave PAW DFT code, at 500 eV on a shifted 3×3×3 mesh. The formula's delta function is broadened to a half-width of 0.1 eV at 1/e of its height. The conductivity is averaged over the axes. The structure is VASP's relaxed one, with no thermal motion, so the temperature enters only by the Fermi function. Spin–orbit coupling, localisation beyond the cell, and a real sample's impurities, voids and surfaces are left out.", "known_error": "It narrowly missed our bar on 93 measured amorphous metals with under 40% of Mn, Fe and Co. It was about 10% low on average, and the root-mean-square error of the logarithm was 26% (32% among films), against 53% for one constant. By a split made afterwards, the 71 that are based on transition metals give 21% against 28%, with 83% of clearly different pairs in the right order, where our bar is 85%. All ten that measure over 300 µΩ cm came out at 0.4 to 0.7 of that. Only one of the 93 held nitrogen, and none was a boride or phosphide of an early transition metal.", "cautions": ["Some of these results are doubtful; see the notes after them."], "at_300_k_microohm_cm": 154.0, "at_other_broadenings_microohm_cm": {"0.05 eV": 157.0, "0.2 eV": 157.0, "0.4 eV": 158.0}, "notes_on_the_results": {"cautions": ["In this cell, Bragg reflections are stronger than in most of our glasses, and such partial order can lower the resistivity.", "Among the checked alloys that were calculated at 100 to 200 µΩ cm, one constant did as well as this method (22%), so a small difference from another such alloy may not be real."]}}, "density_of_states": {"method": "Our sums over the same levels, in r²SCAN without spin, by our plane-wave PAW DFT code, each broadened by exp(−x²/s²) with s = 0.15 eV, and counting both spins.", "known_error": "It wasn't checked against measurements. A measured Sommerfeld coefficient is larger than the bare one, by the electrons' coupling to vibrations and spins.", "at_the_fermi_level_per_ev_and_atom": 0.73}, "run_times": ["r²SCAN ground state and Kubo–Greenwood sums in our DFT code (100 atoms): 238 s on 16 vCPUs (AMD EPYC)."]}